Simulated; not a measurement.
{"reaction": "GeH3Br → GeH2Br + H", "what": "Loss of H from bromogermane as a radical, in the gas", "about": "Each species is calculated as one uncharged molecule in vacuum, in its lowest form found, whatever its form in a real solid, liquid or vapour. Molecules are chosen to fill series, and some have never been made.", "series": ["Loss of H from MH3Br as a radical, in the gas", "Loss of X from GeBrX3 as a radical, in the gas", "Loss of H from GeH3Z as a radical, in the gas", "Loss of H from GeHₙBr₄₋ₙ as a radical, in the gas"], "method": {"program": "The DFT code, in Gaussian basis sets, with all electrons and scalar relativity (X2C).", "structures": "Shapes, conformers and spins were searched with the learned potential OrbMol-v2. The lowest few of each spin were then relaxed in PBE0-D3(BJ), which also gave the harmonic vibrations. That used x2c-TZVPPall on C and H, and the energies' basis on other atoms.", "energies": "Single points on those structures, each with a search for lower electronic states, in x2c-TZVPPall (quadruple zeta from K on) with added diffuse functions, and with no counterpoise correction. Open shells are unrestricted, and so is a singlet where that lowers it. Each species has the spin that is lowest in ωB97M-V, which is the main method. ωB97M(2) is a double hybrid.", "CCSD(T)": "On restricted Hartree–Fock orbitals, in x2c-TZVPPall, plus MP2's change on going to x2c-QZVPPall with added diffuse functions. Hf to Hg instead have cc-pwCVTZ-PP and cc-pwCVQZ-PP, with core potentials. The valence is correlated, with any shells just under it, and the rest is frozen. It isn't extrapolated to a complete basis.", "thermal_terms": "An ideal gas at 1 bar, of rigid rotors with PBE0-D3(BJ)'s unscaled harmonic vibrations. The entropy of modes under about 100 cm⁻¹ is damped by Grimme's formula. Only one conformer counts, so entropies and free energies of floppy molecules are rough. All the methods share these terms, and the spin–orbit shift.", "charges_and_bond_orders": "Intrinsic charges and spin populations come from the DFT code's own form of intrinsic atomic orbitals, and bond orders are Wiberg–Mayer indices in similar orbitals.", "spin_orbit_coupling": "Only degenerate radicals' first-order lowering is counted, from their PBE0 orbitals, or for a free atom from the DFT code's built-in PBE atom."}, "check_against_measurements": "On 36 measured main-group bond enthalpies (nearly all to H, halogens or alkyls, and none of them to Ga or In), ωB97M-V is off by a mean of 10 kJ/mol (3.1%), and passes the marks that were set beforehand. Its changes between like molecules are 18% off, and 40 of the 40 clear ones have the right sign. The other methods' mean errors are PBE0-D3(BJ) 4.7% on 39, r²SCAN-D4 5.4% on 39, ωB97M(2) 3.3%, CCSD(T) 3.3% on 38. Cases that the two ωB97M functionals were probably fitted to don't count for those.", "check_of_the_search": "Of 139 random reactions that were searched again, with 2.5 times the effort and other random starts, 0 of 263 species and 2 of 32 saddles came out over 4 kJ/mol lower. The largest fall in a barrier was 41 kJ/mol (13%). The reaction enthalpies moved by a mean of 0.1 kJ/mol (0.04%). That leaves out 1 whose repeat hadn't ended.", "products_less_reactants": {"enthalpy_at_298_K_kJ_per_mol": {"ωB97M-V": 340.7, "PBE0-D3(BJ)": 330.3, "r²SCAN-D4": 331.2, "ωB97M(2)": 347.5, "CCSD(T)": 348.9}, "agreement": "The 5 values agree on its sign. They span 19 kJ/mol, or 5% of ωB97M-V's.", "its_parts_kJ_per_mol": {"ωB97M-V electronic energy": 359.3, "spin–orbit shift": 0.0, "PBE0-D3(BJ) zero-point energy": -24.5, "heating to 298 K": 5.8}, "PBE0-D3(BJ)_entropy_at_298_K_J_per_mol_K": 126, "ωB97M-V_Gibbs_energy_at_1_bar_kJ_per_mol": {"298 K": 303, "500 K": 277, "700 K": 250}, "D3(BJ)_dispersion's_part_of_PBE0's_value_kJ_per_mol": 1.2}, "the_broken_bond_in_PBE0-D3(BJ)": {"ligand": "H", "distances_Å": {"Ge–H": 1.523}, "bond_order": 0.95, "relaxed_force_constant_N_per_m": 275, "ligand's_intrinsic_charge_e": -0.07, "ligand's_Bader_charge_e": -0.32, "electronic_energy_to_part_the_unrelaxed_fragments_kJ_per_mol": 349, "their_relaxation_afterwards_kJ_per_mol": {"the rest": 0, "the ligand": 0}}, "ceilings_on_the_rate": {"method": "A rough ceiling, as no path was searched: the equilibrium constant, times the rate at which the two products would rejoin if every collision of hard spheres 5 Å across did so, and at most kT/h. A barrier to rejoining, a change of spin or the need to line up makes the real rate lower, perhaps by powers of ten. It's the forward rate alone, in the high-pressure limit, so a small molecule at a reactor's pressure can be far slower, and a surface far faster. The rates aren't checked against measurements, and an error of 10 kJ/mol changes one 8-fold at 300 °C. The methods share their entropies, whose error can be tenfold too, and isn't in the spread.", "200 °C": {"log10_of_the_rate_per_s": {"ωB97M-V": -20.4, "PBE0-D3(BJ)": -19.2, "r²SCAN-D4": -19.3, "ωB97M(2)": -21.1, "CCSD(T)": -21.3}, "spread_across_methods_in_powers_of_ten": 2.0, "in_ωB97M-V": {"set_by": "the products' parting", "ΔH_kJ_per_mol": 343, "log10_of_the_prefactor_of_exp(−ΔH/RT)_per_s": 17.5}}, "300 °C": {"log10_of_the_rate_per_s": {"ωB97M-V": -13.8, "PBE0-D3(BJ)": -12.9, "r²SCAN-D4": -12.9, "ωB97M(2)": -14.4, "CCSD(T)": -14.5}, "spread_across_methods_in_powers_of_ten": 1.7, "in_ωB97M-V": {"set_by": "the products' parting", "ΔH_kJ_per_mol": 344, "log10_of_the_prefactor_of_exp(−ΔH/RT)_per_s": 17.5}}, "400 °C": {"log10_of_the_rate_per_s": {"ωB97M-V": -9.2, "PBE0-D3(BJ)": -8.4, "r²SCAN-D4": -8.4, "ωB97M(2)": -9.7, "CCSD(T)": -9.8}, "spread_across_methods_in_powers_of_ten": 1.4, "in_ωB97M-V": {"set_by": "the products' parting", "ΔH_kJ_per_mol": 345, "log10_of_the_prefactor_of_exp(−ΔH/RT)_per_s": 17.6}}}, "species": [{"species": "GeH3Br", "name": "bromogermane", "formula": "H3BrGe", "spin": "singlet", "starts_relaxed": {"by the learned potential": 16, "by DFT, until clearly higher": 3}, "in_PBE0-D3(BJ)": {"bonds_to_the_centre": [{"ligand": "H", "count": 3, "distances_Å": {"Ge–H": 1.523}, "bond_order": 0.95, "relaxed_force_constant_N_per_m": 275, "ligand's_intrinsic_charge_e": -0.07}, {"ligand": "Br", "count": 1, "distances_Å": {"Ge–Br": 2.306}, "bond_order": 0.94, "relaxed_force_constant_N_per_m": 208, "ligand's_intrinsic_charge_e": -0.28}], "angles_degrees": {"Br–Ge–H": [107], "H–Ge–H": [112]}, "centre's_charge_e": {"intrinsic": 0.51, "Bader": 1.46}, "dipole_moment_D": 1.93, "highest_filled_level_eV": -8.21, "orbital_gap_eV": 7.25, "zero_point_energy_kJ_per_mol": 63.2, "entropy_at_298_K_J_per_mol_K": 276, "strongest_harmonic_infrared_bands_[cm⁻¹,km/mol]": [[304, 28], [832, 196], [875, 77], [2168, 52], [2183, 177]], "atoms_Å": "Ge 0.000 0.000 0.000; H -1.447 -0.475 0.031; H 0.464 0.486 1.366; H 0.231 1.048 -1.080; Br 1.300 -1.825 -0.545"}}, {"species": "GeH2Br", "name": "bromodihydridogermanium", "formula": "H2BrGe", "spin": "doublet", "⟨S²⟩_in_ωB97M-V": 0.752, "starts_relaxed": {"by the learned potential": 16, "by DFT, until clearly higher": 3}, "in_PBE0-D3(BJ)": {"bonds_to_the_centre": [{"ligand": "H", "count": 2, "distances_Å": {"Ge–H": 1.539}, "bond_order": 0.94, "relaxed_force_constant_N_per_m": 250, "ligand's_intrinsic_charge_e": -0.07}, {"ligand": "Br", "count": 1, "distances_Å": {"Ge–Br": 2.305}, "bond_order": 1.05, "relaxed_force_constant_N_per_m": 205, "ligand's_intrinsic_charge_e": -0.24}], "angles_degrees": {"Br–Ge–H": [107], "H–Ge–H": [112]}, "centre's_charge_e": {"intrinsic": 0.37, "Bader": 1.08}, "centre's_intrinsic_spin_population": 0.81, "dipole_moment_D": 1.65, "highest_filled_level_eV": -6.62, "orbital_gap_eV": 3.22, "zero_point_energy_kJ_per_mol": 38.7, "entropy_at_298_K_J_per_mol_K": 287, "strongest_harmonic_infrared_bands_[cm⁻¹,km/mol]": [[302, 27], [636, 31], [827, 66], [2045, 68], [2101, 123]], "atoms_Å": "Ge 0.000 0.000 0.000; H 1.116 -0.934 -0.502; H 0.463 1.467 0.062; Br -0.490 -0.641 2.159"}}, {"species": "H", "name": "hydrogen atom", "formula": "H", "smiles": "[H]", "spin": "doublet", "⟨S²⟩_in_ωB97M-V": 0.75}], "run_times": ["search over shapes, conformers and spins, with the learned potential OrbMol-v2, 2 runs (4 to 5 atoms): 15 to 19 s each on 4 vCPUs (AMD EPYC).", "PBE0-D3(BJ) relaxations and vibrations, in the DFT code, 3 runs (1 to 5 atoms): 4 to 128 s each on 4 vCPUs (AMD EPYC, Intel Xeon).", "single points in four functionals, with PBE0's charges and bond orders, in the DFT code, 3 runs (1 to 5 atoms): 7 to 39 s each on 4 vCPUs (AMD EPYC, Intel Xeon).", "CCSD(T) in a triple-zeta basis, and MP2 in a quadruple-zeta one, in the DFT code, 2 runs (4 to 5 atoms): 12 to 18 s each on 8 vCPUs (AMD EPYC).", "CCSD(T) in a triple-zeta basis, and MP2 in a quadruple-zeta one, in the DFT code (1 atoms): 2 s on 4 vCPUs (AMD EPYC).", "PBE0-D3(BJ) single points of the two unrelaxed fragments, in the DFT code (4 atoms): 7 s on 4 vCPUs (AMD EPYC)."]}